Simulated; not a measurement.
{"film": "organosilicate glass (SiCOH) with one methyl group to three Si", "guest": "Ag", "charge": "+1", "method": "Plane-wave PAW DFT in our DFT code, at Γ, in fixed periodic cells with one added atom of the guest. Many starts were proposed by a learned potential, and r²SCAN found every structure here, with a cutoff of 330 eV, coarse grids and a held total spin. Energies are single points at those structures, with a free spin and the program's search for lower electronic states, in r²SCAN, r²SCAN+rVV10 and PBEsol at 570 eV, and in HSE06 and DD-PBE0 at 510 eV. (The cutoffs are smooth, and the program's warnings quote their upper ends, 10% higher.) Another method may prefer another site, spin or path than r²SCAN's. DD-PBE0 is PBE0 with 1/ε∞ of exact exchange, here 0.48. A full shell with a wide gap was tested for a magnetic state only in r²SCAN. There is no spin–orbit coupling, and no thermal or zero-point term. A cell's highest filled and lowest empty Kohn–Sham levels are given where they lie at the guest, shifted for its images, which can put them outside the gap.", "cells": "The film is modelled by 5 periodic cells, with no surface, which were chosen from 12 for a low energy and a wide gap. Each was built from chosen groups, with no dangling bond, by Wooten, Winer and Weaire's bond switching on our own rough springs, at a chosen 1.72 g/cm³, so its chemistry is assumed, and a deposited film has more defects. The learned potential PET-MAD-S 1.6 then relaxed each, with or without a brief anneal, and kept whichever of 60 or more local disturbances lowered it, and r²SCAN+rVV10 relaxed it to zero stress. This record uses 3 of them.", "check_against_measurements": "This film and charge haven't been checked. In the method's main check, which it missed, singly charged ions' barriers in SiO₂ and As₂Se₃ were about a quarter too low. Six looser comparisons were from 56% too low to 31% too high, and four disputed or doubtful measurements were missed by factors of 2 to 9.", "known_errors": "Cells' barriers scatter by a median 21% of their mean. A missed chain leaves a barrier too high, and a missed site too low. Searched twice as hard from another seed, 11 barriers under 2.8 eV moved by a mean of 7% (37% at worst). Higher ones are usually too high: 11 moved by a mean of 12% (39% at worst), mostly downwards. The RPA, at r²SCAN's structures, differed from 113 full shells' barriers by a mean of 4%, and VASP's r²SCAN from 14 barriers by 1%. In cells four times as large, 9 barriers at charge +1 moved by a mean of 1.4%, and 3 other saddles weren't found again. Real films have rarer and deeper traps, and other defects, than a few small cells do.", "film_alone": {"atoms_in_a_cell": {"Si": 30, "C": 10, "O": 55, "H": 30}, "density_g_per_cm3": 1.79, "r²SCAN_permittivity_at_Γ_as_a_median_of_three_cells": {"static": 3.27, "optical": 2.07}, "gap_at_Γ_eV": {"r²SCAN": 6.36, "r²SCAN+rVV10": 6.22, "PBEsol": 5.68, "HSE06": 7.25, "DD-PBE0": 10.12}}, "definitions": "A cell's barrier is the highest top on the lowest chain of hops found that takes the guest from its lowest site to a site at least 10 Å away, and counts from the lowest site. The search, in r²SCAN, pulled the guest from the low sites in many directions, ran elastic bands between some of them, converged the saddles that mattered, and relaxed to both sides of each. The other methods were run only at the first site and r²SCAN's one or two highest tops, so they can miss their own highest. It's that atom's own barrier, with no field and no other defect. The charge is the whole cell's, and the barrier has no correction for its images. The film's strain energy is that of its atoms as they stand, with the guest taken away, over the untouched film. Its lasting change compares the last site with the first, each emptied and relaxed. Two of the film's atoms count as bonded up to 0.33 Å over their covalent radii's sum, unless both are Si, Ge, B or P and they share two or more N, O or C neighbours. A bond is listed as broken or made only if their distance also changes by over 0.5 Å, and a metal's contacts with metals, Si or Ge aren't listed.", "this_charge's_mean_energy_over_the_stablest_at_mid-gap_eV": {"r²SCAN": 0.0, "HSE06": 0.0}, "mean_barrier_eV": {"r²SCAN": 0.52, "r²SCAN+rVV10": 0.56, "PBEsol": 0.49, "HSE06": 0.43, "DD-PBE0": 0.48}, "methods_spread_percent_of_r²SCAN's": 25, "methods_agree_on_the_cells'_order": true, "rates": {"about": "log₁₀ of the rate a second of such a move, from each method's mean barrier, with an assumed prefactor of 10¹³ a second, no field, and the film and the charge unchanged. An error of 0.2 eV is 1.5 powers of ten at 400 °C.", "100 °C": {"r²SCAN": 6.0, "r²SCAN+rVV10": 5.4, "PBEsol": 6.4, "HSE06": 7.2, "DD-PBE0": 6.5, "r²SCAN's_slowest_and_fastest_cells": [4.8, 8.1]}, "400 °C": {"r²SCAN": 9.1, "r²SCAN+rVV10": 8.8, "PBEsol": 9.3, "HSE06": 9.8, "DD-PBE0": 9.4, "r²SCAN's_slowest_and_fastest_cells": [8.4, 10.3]}}, "by_cell": {"cell 1": {"search": "232 pulls and 19 bands met 45 sites and 25 converged saddles, in 6,414 force calls, of which the last 3,729 gained little or nothing.", "barrier_eV": {"r²SCAN": 0.36, "r²SCAN+rVV10": 0.4, "PBEsol": 0.45, "HSE06": 0.26, "DD-PBE0": 0.3, "RPA on r²SCAN's orbitals, at Γ only, with a screening cutoff of 400 eV": 0.33}, "r²SCAN": {"lowest_site": {"film's_bonds_changed": "none", "neighbours_Å": "H 2.26, O 2.41, O 2.46, O 2.48, O 2.49", "guest's_Bader_charge_e": 0.72, "cell's_moment_μB": 0, "highest_filled_level": {"over_the_film's_valence_edge_eV": -0.7, "share_on_the_guest": 0.58}, "lowest_empty_level": {"over_the_film's_valence_edge_eV": 4.45, "share_on_the_guest": 0.36}, "film's_strain_energy_eV": 0.41, "atoms_within_3.6_Å_of_the_guest_xyz": "H 0.21 -2.11 0.78; O -0.98 1.83 1.23; O 0.50 0.47 -2.37; O 2.07 0.63 1.22; O -2.02 -1.45 -0.23; C 1.06 -2.16 1.48; O -0.47 2.51 -1.23; Si 2.46 -0.97 1.34; Si 0.59 -1.07 -2.93; Si -1.32 2.92 0.06; O 1.68 -1.85 -2.02; Si -2.26 -1.42 -1.85; O -0.86 -1.76 -2.59; O -0.26 0.40 3.30; Si -0.09 1.97 -2.71; H 0.66 -2.21 2.49; O -2.11 -1.21 2.37; Si -0.42 1.93 2.78; Si -3.04 -1.29 1.06; O -2.73 0.08 -2.21; O 3.30 -1.38 0.01"}, "highest_top": {"distance_from_the_lowest_site_Å": 4.2, "film's_bonds_changed_since_then": "none", "neighbours_Å": "O 2.38, O 2.63", "guest's_Bader_charge_e": 0.76, "cell's_moment_μB": 0, "lowest_empty_level": {"over_the_film's_valence_edge_eV": 3.29, "share_on_the_guest": 0.52}, "film's_strain_energy_eV": 0.39, "atoms_within_3.6_Å_of_the_guest_xyz": "O -1.33 -0.58 1.89; H -0.24 2.21 1.06; O 1.65 -0.38 -2.02; O 2.25 -1.66 0.18; C -1.23 2.19 1.53; Si 1.84 -1.87 -1.37; O 0.38 -2.57 -1.44; H -2.01 2.14 0.76; O -0.48 -2.88 0.95; H -1.80 1.73 -1.96; Si -1.37 0.84 2.78; O 2.82 0.48 1.59; O 1.98 2.17 -1.68; Si -1.38 -2.24 2.15; Si 2.77 -1.14 1.63; O -3.10 -1.06 -1.44"}, "hops": [{"top_eV": 0.27, "neighbours_at_the_top_Å": "O 2.18, O 2.25, O 2.52", "next_site_eV": 0.19, "neighbours_there_Å": "O 2.37, O 2.42, O 2.65", "guest_moves_Å": 3.2, "film's_largest_move_Å": 2.1, "lesser_sites_passed": 1}, {"top_eV": 0.29, "neighbours_at_the_top_Å": "H 2.19, O 2.38, O 2.41, O 2.61", "next_site_eV": 0.19, "neighbours_there_Å": "O 2.38, O 2.40, O 2.63", "guest_moves_Å": 0.0, "film's_largest_move_Å": 1.8, "lesser_sites_passed": 1}, {"top_eV": 0.29, "neighbours_at_the_top_Å": "H 2.21, O 2.38, O 2.41, O 2.60", "next_site_eV": 0.19, "neighbours_there_Å": "O 2.38, O 2.41, O 2.65", "guest_moves_Å": 0.0, "film's_largest_move_Å": 1.8}, {"top_eV": 0.36, "neighbours_at_the_top_Å": "O 2.38, O 2.63", "next_site_eV": 0.05, "neighbours_there_Å": "H 2.08, H 2.29, O 2.40, O 2.48, O 2.53", "guest_moves_Å": 3.5, "film's_largest_move_Å": 1.6}, {"top_eV": 0.18, "neighbours_at_the_top_Å": "O 2.32, O 2.38, O 2.63", "next_site_eV": 0.05, "neighbours_there_Å": "H 2.09, H 2.27, O 2.40, O 2.48, O 2.52", "guest_moves_Å": 0.0, "film's_largest_move_Å": 1.9, "lesser_sites_passed": 2}, {"top_eV": 0.28, "neighbours_at_the_top_Å": "O 2.44, O 2.46", "next_site_eV": 0.03, "neighbours_there_Å": "O 2.33, O 2.40, O 2.52", "guest_moves_Å": 5.5, "film's_largest_move_Å": 0.7}], "film's_bonds_changed_at_the_end": "none", "lasting_change_in_the_film_eV": 0.0}}, "cell 2": {"search": "173 pulls and 7 bands met 33 sites and 12 converged saddles, in 4,777 force calls, of which the last 3,694 gained little or nothing.", "barrier_eV": {"r²SCAN": 0.6, "r²SCAN+rVV10": 0.64, "PBEsol": 0.61, "HSE06": 0.51, "DD-PBE0": 0.57}, "r²SCAN": {"lowest_site": {"film's_bonds_changed": "none", "neighbours_Å": "O 2.34, O 2.46, O 2.48, O 2.55", "guest's_Bader_charge_e": 0.73, "cell's_moment_μB": 0, "highest_filled_level": {"over_the_film's_valence_edge_eV": -0.81, "share_on_the_guest": 0.61}, "lowest_empty_level": {"over_the_film's_valence_edge_eV": 4.31, "share_on_the_guest": 0.42}, "film's_strain_energy_eV": 0.36, "atoms_within_3.6_Å_of_the_guest_xyz": "O 1.82 -0.38 -1.42; O -1.37 -1.90 0.74; O -1.05 1.91 1.17; O 0.71 0.48 2.40; O -1.30 -1.63 -1.85; Si 0.15 2.02 2.25; Si -2.32 -1.91 -0.61; Si 1.45 0.56 -2.71; O 1.16 2.03 -2.09; H 2.88 -0.74 1.18; Si 2.58 -1.79 -1.00; O 1.37 -2.88 -0.98; O -3.30 -0.62 -0.49; O 0.15 -0.08 -3.40; Si -0.78 -2.86 1.96"}, "highest_top": {"distance_from_the_lowest_site_Å": 8.5, "film's_bonds_changed_since_then": "none", "neighbours_Å": "O 2.33, O 2.37", "guest's_Bader_charge_e": 0.75, "cell's_moment_μB": 0, "lowest_empty_level": {"over_the_film's_valence_edge_eV": 3.21, "share_on_the_guest": 0.54}, "film's_strain_energy_eV": 0.43, "atoms_within_3.6_Å_of_the_guest_xyz": "O 2.13 0.88 0.31; O -2.24 0.38 -0.65; O 2.25 -1.19 -1.24; Si -2.03 1.98 -1.06; O -1.52 2.72 0.28; H -0.37 -2.78 -1.40; O -0.89 2.05 -2.21; Si 3.09 0.12 -0.83; H -1.94 -2.59 0.31; O -0.99 1.72 2.68; Si -3.28 -0.55 0.28; Si 2.16 2.53 0.60; O 0.86 2.98 1.41; O -2.89 -0.21 1.80; Si -0.74 2.98 1.69"}, "hops": [{"top_eV": 0.17, "neighbours_at_the_top_Å": "O 2.32, O 2.38, O 2.56", "next_site_eV": 0.07, "neighbours_there_Å": "O 2.32, O 2.35, O 2.57, O 2.58", "guest_moves_Å": 3.0, "film's_largest_move_Å": 0.2}, {"top_eV": 0.44, "neighbours_at_the_top_Å": "O 2.21, O 2.22", "next_site_eV": 0.07, "neighbours_there_Å": "O 2.49, O 2.53, O 2.56, O 2.68", "guest_moves_Å": 5.9, "film's_largest_move_Å": 0.3, "lesser_sites_passed": 2}, {"top_eV": 0.6, "neighbours_at_the_top_Å": "O 2.33, O 2.37", "next_site_eV": 0.42, "neighbours_there_Å": "O 2.27, O 2.34, O 2.71", "guest_moves_Å": 6.4, "film's_largest_move_Å": 0.4, "lesser_sites_passed": 1}], "film's_bonds_changed_at_the_end": "none", "lasting_change_in_the_film_eV": 0.0}}, "cell 3": {"search": "116 pulls and 11 bands met 32 sites and 15 converged saddles, in 4,391 force calls, of which the last 3,692 gained little or nothing.", "barrier_eV": {"r²SCAN": 0.61, "r²SCAN+rVV10": 0.64, "PBEsol": 0.41, "HSE06": 0.53, "DD-PBE0": 0.59}, "r²SCAN": {"lowest_site": {"film's_bonds_changed": "none", "neighbours_Å": "O 2.42, O 2.54, O 2.56, O 2.59, O 2.64", "guest's_Bader_charge_e": 0.75, "cell's_moment_μB": 0, "lowest_empty_level": {"over_the_film's_valence_edge_eV": 4.14, "share_on_the_guest": 0.42}, "film's_strain_energy_eV": 0.33, "atoms_within_3.6_Å_of_the_guest_xyz": "O -0.91 2.15 0.63; O 0.83 -1.42 1.94; O -0.43 -1.18 -2.23; O -0.03 -2.59 -0.15; O 1.32 2.20 -0.63; H -2.66 -0.37 0.29; H 2.42 -0.51 -1.65; H -2.83 0.77 -1.07; C -3.10 0.58 -0.03; H 3.18 -0.10 -0.09; Si 0.29 3.17 0.21; Si 0.90 -2.89 1.17; O -0.26 0.57 3.20; Si -0.12 -2.74 -1.78; O -0.06 1.30 -3.08; Si -2.51 1.98 1.01; C 3.16 0.14 -1.15; Si 0.11 -0.99 3.33; Si -0.39 -0.21 -3.55"}, "highest_top": {"distance_from_the_lowest_site_Å": 3.3, "film's_bonds_changed_since_then": "none", "neighbours_Å": "H 2.06, H 2.21, H 2.35, O 2.38, O 2.67", "guest's_Bader_charge_e": 0.7, "cell's_moment_μB": 0, "lowest_empty_level": {"over_the_film's_valence_edge_eV": 4.2, "share_on_the_guest": 0.37}, "film's_strain_energy_eV": 0.59, "atoms_within_3.6_Å_of_the_guest_xyz": "H -2.00 -0.14 -0.47; H 0.18 1.13 1.89; H -0.11 2.30 0.49; O 2.23 0.11 -0.83; C -2.13 -1.24 -0.34; C -0.39 2.00 1.52; H -1.51 -1.80 -1.04; O 1.24 -2.27 -0.66; H -1.46 1.82 1.59; Si 2.60 -1.42 -0.29; O 0.83 1.14 -2.76; O 2.65 -1.31 1.32; Si -2.24 -1.87 1.42; Si 2.30 1.16 -2.08; O -0.89 -2.52 2.09; H -3.16 -1.35 -0.73; O -2.60 -0.59 2.33"}, "hops": [{"top_eV": 0.42, "neighbours_at_the_top_Å": "H 2.07, O 2.35", "next_site_eV": 0.0, "neighbours_there_Å": "H 2.24, O 2.36, O 2.38", "guest_moves_Å": 3.4, "film's_largest_move_Å": 0.5}, {"top_eV": 0.61, "neighbours_at_the_top_Å": "H 2.06, H 2.21, H 2.35, O 2.38, O 2.67", "next_site_eV": 0.0, "neighbours_there_Å": "H 2.26, O 2.39, O 2.42, O 2.56", "guest_moves_Å": 5.6, "film's_largest_move_Å": 0.3, "lesser_sites_passed": 1}, {"top_eV": 0.42, "top_is": "a site with next to no barrier beside it", "neighbours_at_the_top_Å": "H 2.16, H 2.23, O 2.30, O 2.71", "next_site_eV": 0.42, "neighbours_there_Å": "H 2.16, H 2.23, O 2.30, O 2.71", "guest_moves_Å": 4.6, "film's_largest_move_Å": 0.6, "lesser_sites_passed": 1}], "film's_bonds_changed_at_the_end": "none", "lasting_change_in_the_film_eV": 0.0}}}, "run_times": ["further relaxations at one charge, in r²SCAN at the searches' cutoff, in our DFT code, 3 runs (126 atoms): 60 to 98 s each on one H100.", "a stretch of the search for hops, in r²SCAN at the searches' cutoff, in our DFT code, 3 runs (126 atoms): 500 to 776 s each on one H100.", "single points in r²SCAN, with the search for lower states, in our DFT code, 7 runs (125 to 126 atoms): 134 to 567 s each on 8 vCPUs (AMD EPYC 9755).", "single points in r²SCAN, then r²SCAN+rVV10, then PBEsol, with the search for lower states, in our DFT code, 9 runs (126 atoms): 102 to 174 s each on 8 vCPUs (AMD EPYC 9755).", "single points in HSE06, then DD-PBE0, with the search for lower states, in our DFT code, 9 runs (126 atoms): 16 to 21 s each on one H100.", "relaxations of the film with the guest taken out, in r²SCAN at the searches' cutoff, in our DFT code, 3 runs (125 atoms): 139 to 148 s each on 4 vCPUs (AMD EPYC 9755).", "single point with r²SCAN, then the RPA, in our DFT code, 3 runs (126 atoms): 53 to 60 s each on one H100."]}